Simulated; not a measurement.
{"formula": "Sr3P3N7", "space_group": "P2/c", "property": "Seebeck coefficient against doping and temperature", "of": {"carriers": "holes"}, "method": {"name": "Boltzmann equation at a constant relaxation time, on HSE06's bands with spin–orbit coupling, as our own script fitted them to its levels and r²SCAN's", "program": "The DFT code and BoltzTraP2 26.3.1", "known_error": "In our only tests with gaps over 1 eV in r²SCAN, on three oxides and TiCoSb, whose gaps reach 2.2 eV, it fell short of all 14 measured coefficients, typically by a third."}, "notes": ["BoltzTraP2 interpolated the bands from 224 k-points that symmetry leaves distinct, and misses further points near the edges by about 3 meV.", "Each mass is that of one parabolic band with as many holes and the same conductivity or Seebeck coefficient.", "While one sign of carrier conducts, the coefficient depends on how the relaxation time changes with energy, and not on its length. The second set of values has scattering in proportion to the density of states, which in doped crystals missed measurements by more, nearly always falling short, and sometimes had the wrong sign.", "The highest power factor is sought among the dopings of 10¹⁷ to 10²¹ per cm³ that give the coefficient the carriers' own sign, and leave the Fermi level within 0.5 eV of the gap.", "Doping only moves the Fermi level in the static crystal's bands, which is crude at 10²¹ per cm³. Phonon drag and polarons are left out, and whether the crystal can be so doped or so heated isn't calculated.", "The remaining notes are on the crystal's structure and ground state.", "The gap in r²SCAN is typically 20 to 30% too narrow, by our tests."], "caution": "Some of these results are doubtful; see the notes after them.", "values": {"net_doping_per_cm3": [1e+18, 1e+19, 1e+20, 1e+21], "seebeck_coefficient_microvolt_per_K": {"300 K": [650, 452, 258, 81], "600 K": [720, 521, 324, 131], "900 K": [754, 555, 357, 160]}, "seebeck_coefficient_with_scattering_by_density_of_states_microvolt_per_K": {"300 K": [599, 402, 217, 66], "600 K": [688, 490, 293, 105], "900 K": [725, 526, 328, 133]}, "seebeck_coefficient_by_axis_microvolt_per_K": {"best conducting": {"300 K": [650, 452, 257, 78], "600 K": [717, 519, 321, 128], "900 K": [752, 553, 355, 160]}, "second": {"300 K": [652, 455, 262, 86], "600 K": [726, 527, 330, 135], "900 K": [756, 558, 359, 159]}, "third": {"300 K": [616, 419, 225, 62], "600 K": [694, 496, 300, 118], "900 K": [753, 555, 358, 178]}}, "conductivity_over_relaxation_time_1e18_per_ohm_m_s": {"300 K": [0.017, 0.17, 1.7, 16], "600 K": [0.015, 0.15, 1.5, 14], "900 K": [0.013, 0.13, 1.3, 12]}, "conductivity_over_relaxation_time_by_axis_1e18_per_ohm_m_s": {"best conducting": {"300 K": [0.031, 0.31, 3.0, 27], "600 K": [0.027, 0.27, 2.7, 24], "900 K": [0.023, 0.23, 2.3, 21]}, "second": {"300 K": [0.019, 0.19, 1.9, 18], "600 K": [0.018, 0.18, 1.8, 17], "900 K": [0.016, 0.16, 1.6, 15]}, "third": {"300 K": [0.0019, 0.019, 0.18, 1.2], "600 K": [0.0013, 0.013, 0.13, 1.0], "900 K": [0.0011, 0.011, 0.1, 0.91]}}, "fermi_level_below_the_valence_band_top_eV": {"300 K": [-0.13, -0.07, -0.01, 0.1], "600 K": [-0.32, -0.2, -0.07, 0.08], "900 K": [-0.52, -0.34, -0.16, 0.05]}, "conductivity_mass_in_electron_masses": {"300 K": [1.6, 1.6, 1.7, 1.8], "600 K": [1.8, 1.8, 1.9, 2.0], "900 K": [2.1, 2.1, 2.1, 2.3]}, "seebeck_mass_in_electron_masses": {"300 K": [3.4, 3.4, 3.4, 2.8], "600 K": [2.9, 2.9, 2.9, 2.5], "900 K": [2.5, 2.5, 2.5, 2.2]}, "highest_power_factor_over_relaxation_time_1e10_W_per_m_K2_s": {"300 K": 14, "600 K": 26, "900 K": 32}, "doping_at_that_power_factor_per_cm3": {"300 K": 3e+20, "600 K": 6e+20, "900 K": 7e+20}, "seebeck_coefficient_at_that_power_factor_microvolt_per_K": {"300 K": 160, "600 K": 174, "900 K": 186}, "gap_of_these_bands_eV": 4.54}, "structure": {"cell": {"a": 6.897, "b": 7.439, "c": 7.09, "beta": 104.86}, "sites": [["Sr", "2e", 0, 0.0387, 0.25], ["Sr", "4g", 0.2371, 0.3964, 0.9497], ["P", "2f", 0.5, 0.1313, 0.25], ["P", "4g", 0.3257, 0.2068, 0.5754], ["N", "2f", 0.5, 0.7004, 0.25], ["N", "4g", 0.1094, 0.283, 0.5694], ["N", "4g", 0.3267, 0.014, 0.0996], ["N", "4g", 0.3826, 0.2669, 0.3667]], "relaxed_in": "r²SCAN", "starting_structure": "a calculated one from the Open Quantum Materials Database"}, "ground_state": {"method": "r²SCAN", "program": "dft", "energy_above_hull_meV_per_atom": 0, "magnetic_order": "none"}, "notes_on_the_results": {"notes": ["The bands are r²SCAN's, corrected by a fit to HSE06's own levels at 36 k-points. Near the edges the fit misses a point that is left out of it by about 2 meV, on average.", "The bands have a gap of 4.54 eV, against a gap of 3.73 eV in r²SCAN with spin–orbit coupling.", "Within 0.3 eV of their top, the valence bands have maxima at a point near k = (0.07, 0.5, −0.45) (2 valleys). Here k is in the reciprocal axes of the conventional cell. Valleys with a barrier of under 15 meV between them count as one.", "The values without an axis are for grains of all orientations side by side. In so low a symmetry the axes are the conductivity's principal ones, which are found anew at each doping and temperature. It can conduct under 5% as well along the third as it does at best, so the coefficient there is of little use."]}, "run_times": {"this_property": ["r²SCAN+SOC single point with band energies, 6 runs (26 atoms, 30 k-points): from 18 s (bands at 6 k-points) to 84 s (bands at 89 k-points) on 16 vCPUs (AMD EPYC), summing to 4.5 min.", "Gaussian-process model of a hybrid's correction to the bands, 3 runs: 2 s each on 4 vCPUs (AMD EPYC), summing to 6 s.", "HSE06+SOC single point with band energies, 3 runs (26 atoms, 12 k-points, light settings): from 75 s (bands at 9 k-points) to 1.8 min (bands at 12 k-points) on 32 vCPUs (AMD EPYC), summing to 4.3 min.", "BoltzTraP2, band interpolation and Boltzmann transport (26 atoms, 12 bands, 224 irreducible k-points): 5 s on 4 vCPUs (AMD EPYC).", "BoltzTraP2, band interpolation and search for valleys (26 atoms, 12 bands, 224 irreducible k-points): 3 s on 4 vCPUs (AMD EPYC).", "Together these used 3.5 vCPU-hours."]}}